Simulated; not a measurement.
{"formula": "MnAgZn", "space_group": "P4/nmm", "property": "optical response and colour of a metal", "method": {"name": "r²SCAN", "program": "dft", "known_error": "In our tests on 21 metals, its reflectance near 633 nm missed the measured one by 4 percentage points in the median, but by 19 to 28 in copper, TiN and AuAl₂, and in an earlier test by 38 in VN."}, "notes": ["The spectrum is that of independent particles, without local fields or spin–orbit coupling. The free electrons' damping isn't calculated, but taken as 0.1 eV. The transitions between bands are smeared by 0.1 eV, and their lifetimes, which would smooth peaks and dips, are left out.", "A reflectance is a flat surface's at normal incidence, and the colour is that of its mirror reflection in daylight. They and ε are means over polarisations. The film is free-standing and has that mean ε, and the sunlight is AM1.5G. The sphere is far smaller than the wavelength, and a value for a range is a mean over photon energy. The dip is the lowest clear local minimum from 390 to 750 nm, and its place is only rough.", "r²SCAN puts the filled d bands of Ag too high, so any transitions from them begin too low, in a true metal by some tenths of an eV. These are the figures of the magnetic order that is given, and can change much with that order. The plasma energy and colour can be far off if the moments are false.", "The lowest plasmon is taken as the first energy at which ε₁ rises through zero with an ε₂ under 2, or under 5 if that zero is sharp. The strongest peak of energy loss can lie far higher. Over 8 eV ε₁ often grazes zero, so the plasmon can be many eV wide, and another zero could have counted. Its energy hasn't been tested against measurement.", "The remaining notes are on the crystal's structure and ground state.", "r²SCAN can give a metal moments that are too large, or that the real one lacks, and can choose the wrong order.", "r²SCAN's large moments on Mn made several metals' volumes over 5% too large in our tests."], "values": {"unscreened_plasma_energy_of_free_electrons_eV": 5.41, "least_unscreened_plasma_energy_over_polarisations_eV": 5.35, "polarisation_of_plasmon_and_onset": "none, as they are those of the mean ε", "lowest_plasmon_eV": 11.2, "interband_onset_eV": null, "reflectance_percent": {"450 nm": 57, "550 nm": 51, "633 nm": 62, "650 nm": 63}, "permittivity_at_633_nm": {"ε1": -8.1, "ε2": 13}, "dip_in_reflectance": {"wavelength_nm": 510, "reflectance_percent": 47}, "interband_ε2": {"0.5 eV": 105, "0.75 eV": 75, "1 eV": 38, "1.25 eV": 24, "1.5 eV": 15, "2 eV": 12, "3 eV": 10, "5 eV": 6.9}, "plasmonic_quality_−ε1/ε2_at_633_nm": 0.62, "colour_CIELAB": {"L*": 78, "a*": 10, "b*": -2, "C*": 10}, "sunlight_absorbed_by_an_opaque_piece_percent": 33, "daylight_through_a_10_nm_film_percent": 35, "width_of_hyperbolic_range_eV": 0.0, "absorption_of_a_small_sphere_in_water_um2_per_um3": {"400 to 700 nm": 20, "700 to 1350 nm": 4.5}, "mean_interband_ε2_from_800_to_2500_nm": 48}, "structure": {"origin_choice": 2, "cell": {"a": 2.912, "c": 10.803}, "sites": [["Mn", "2c", 0.25, 0.25, 0.0791], ["Ag", "2c", 0.25, 0.25, 0.4044], ["Zn", "2c", 0.25, 0.25, 0.7631]], "relaxed_in": "r²SCAN", "starting_structure": "a calculated one from the Alexandria database"}, "ground_state": {"method": "r²SCAN", "program": "dft", "energy_above_hull_meV_per_atom": 34, "magnetic_order": "antiferromagnetic"}, "notes_on_the_results": {"notes": ["The free electrons' plasma energy is 5.41 eV (5.4 across c and 5.3 along c). With the transitions between bands, the lowest plasmon lies at 11.20 eV, where the mean ε₁ rises through zero and ε₂, with the free electrons' part, is 1.4.", "Up to 8 eV, the mean ε₂ of the transitions between bands has local peaks of 104 at 0.5 eV and 16 at 2.7 eV. It is already over 1 at 0.3 eV, the lowest energy that is looked at, so no onset is given. A clear window, in which it stays under 1 just above the plasmon, is looked for only where the plasmon lies under 5 eV.", "At 633 nm, depending on the polarisation, it reflects 60% across c and 67% along c, a contrast of 7 points.", "Between 0.5 and 5 eV, a small sphere of it in water absorbs with its most prominent peak at 2.30 eV, where its cross-section for each volume is 22 μm² per μm³ and ε is −3.3 + 10i for the polarisation that absorbs most. By 5 eV that cross-section has risen further, to 76. The sphere's plasmon needs ε₁ near −3.5 and a small ε₂."]}, "run_times": {"this_property": ["r²SCAN single point with independent-particle optics (6 atoms, 972 k-points, 87 bands, k·p interpolation between the k-points, spin-polarised): 2.7 min on 4 vCPUs (AMD EPYC)."]}}